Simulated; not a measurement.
{"formula": "LuSeBr", "space_group": "Pmmn", "property": "orbital make-up of the electronic states", "method": {"name": "r²SCAN+rVV10, with Löwdin's projections of the states", "program": "our DFT code", "known_error": "In our tests on 61 crystals, our DFT code and VASP agreed within 0.05 eV on a centre and 1 point on a share nine times in ten, but another choice of orbitals often changes a share by 10 to 60% of itself, and typically moves a centre by 0.1 eV, or by 0.3 for an early metal's d and 0.7 for a metal's p."}, "notes": ["Our DFT code projects the states on free atoms' orbitals, made orthogonal by Löwdin's method, and our own script averages over energy, so counts and shares are approximate.", "A shell's centre is the mean energy of the middle 80% of its filled states, over all its element's atoms, and its marks are the means around their 10% and 90% points. Its count includes its share of the bonds, so a formally empty shell has one too.", "Energies are from the valence-band top, and states are counted down to −12 eV, or −17 for Lu 5d, Se 4p and Br 4p. A shell may have gaps between its marks, so its centre is a mean and needn't be a level. Weight in a distant band can pull a mark far out, and the centre too.", "The shares of the highest filled and the lowest empty state are means over any states that are degenerate with them. Those within 0.3 eV can differ, since a flatter band nearby can outweigh that state.", "The rest of the states lies in shells that aren't named, such as most elements' outer s, or in no orbital, as between the atoms. Most metals' empty p shells aren't projected on, so their neighbours' counts and shares take in part of that weight.", "The d shell of Lu is wide enough to take in part of the neighbours' states, so its weight in the filled states can be too high.", "r²SCAN puts Lu's filled 4f levels too high, so their centre is too shallow.", "These states are calculated without spin–orbit coupling, which would split Br 4p, Lu 4f and Se 4p.", "The remaining notes are on the crystal's structure and ground state.", "The gap in r²SCAN+rVV10 is typically 20 to 30% too narrow, by our tests."], "structure": {"origin_choice": 2, "cell": {"a": 3.986, "b": 5.524, "c": 7.901}, "sites": [["Lu", "2a", 0.25, 0.25, 0.1399], ["Se", "2b", 0.25, 0.75, 0.109], ["Br", "2b", 0.25, 0.75, 0.6207]], "relaxed_in": "r²SCAN+rVV10", "starting_structure": "a calculated one from the Alexandria database"}, "values": {"filled_shells": {"Lu 5d": {"electrons_per_atom": 1.8, "centre_eV": null, "lower_mark_eV": null, "upper_mark_eV": -1.2}, "Lu 4f": {"electrons_per_atom": 14.0, "centre_eV": -4.19, "lower_mark_eV": -4.2, "upper_mark_eV": -4.1}, "Se 4p": {"electrons_per_atom": 4.7, "centre_eV": -1.81, "lower_mark_eV": -3.6, "upper_mark_eV": -0.6}, "Br 4p": {"electrons_per_atom": 5.3, "centre_eV": -2.45, "lower_mark_eV": -3.6, "upper_mark_eV": -1.2}}, "shares_within_0.3_eV_of_the_valence_band_top_percent": {"Se 4p": 76, "Br 4p": 14, "Lu 5d": 7, "Lu 4f": 2, "the rest": 1}, "shares_within_0.3_eV_of_the_conduction_band_bottom_percent": {"Lu 5d": 80, "Se 4p": 7, "Br 4p": 5, "the rest": 7}, "shares_of_the_highest_filled_state_percent": {"Se 4p": 78, "Br 4p": 14, "Lu 5d": 6, "Lu 4f": 2, "the rest": 1}, "shares_of_the_lowest_empty_state_percent": {"Lu 5d": 77, "Se 4p": 7, "Br 4p": 2, "the rest": 14}}, "ground_state": {"method": "r²SCAN+rVV10", "program": "our DFT code", "energy_above_hull_meV_per_atom": 0, "magnetic_order": "none"}, "notes_on_the_results": {"notes": ["Part of Lu 5d lies far down, among the s bands, which pull its lower mark down to −12.6 eV, and can pull its centre too, which comes out at −3.58 eV, so neither is given as a value."]}, "run_times": {"this_property": ["Our DFT code, r²SCAN+rVV10 single point with density of states (6 atoms, 140 k-points, 980-point k-mesh for the density of states): 8 s on 16 vCPUs (AMD EPYC)."]}}